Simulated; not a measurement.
{"formula": "CuRh2S2Se2", "space_group": "Fd-3m", "property": "random alloy", "of": {"alloy": "CuRh2(S1-xSex)4", "x": 0.5}, "method": {"name": "r²SCAN on a special quasirandom cell of 56 atoms, at 0 K and without the entropy of mixing", "program": "The DFT code, and icet 4.0 for the arrangement", "known_error": "We have no test on such alloys, and in our tests on eight alloys of two metals, the mixing energy missed the measured or fitted one by 17 meV per atom on average, and by 48 in Cu–Au."}, "notes": ["Neither end member was found to have moments, and the cell was calculated without spin.", "The distances are means over each shared site's 4 nearest atoms.", "The formation energy is relative to fcc Cu, fcc Rh, orthorhombic S₈ and trigonal Se."], "values": {"mixing_energy_meV_per_atom": 8.7, "interaction_parameter_eV_per_shared_site": 0.061, "formation_energy_eV_per_atom": -0.521, "density_g_per_cm3": 6.43, "volume_Å3_per_atom": 18.12, "volume_above_vegards_law_percent": -0.1, "mean_nearest_neighbour_distances_Å": {"Cu–S": 2.27, "Cu–Se": 2.4, "Rh–S": 2.38, "Rh–Se": 2.48}}, "structure": {"origin_choice": 2, "cell": {"a": 10.05}, "sites": [["Cu", "8a", 0.125, 0.125, 0.125], ["Rh", "16d", 0.5, 0.5, 0.5], [{"S": 0.5, "Se": 0.5}, "32e", 0.2588, 0.2588, 0.2588]], "relaxed_in": "r²SCAN", "starting_structure": "one between the relaxed CuRh2S4 and CuRh2Se4, both begun in the structure of CuRh2S4, which is a measured one from the Crystallography Open Database"}, "ground_state": {"method": "r²SCAN", "program": "dft", "energy_above_hull_meV_per_atom": 9}, "notes_on_the_results": {"notes": ["The mixing energy takes the end members on the cell's own k-points, and would be 8.9 meV per atom with them on their usual meshes. In our tests on small cells of metals, the k-points left errors of up to 4 meV per atom in the mixing energy.", "The structure is the supercell's average, in CuRh2S4's symmetry, and the atoms lie up to 0.22 Å from its sites. A learned potential took the relaxation's first steps, and DFT finished it."]}, "run_times": {"this_property": ["r²SCAN single point, 7 runs (14 atoms): from 4 s (5×5×5 k-mesh, light settings) to 17 s (5×5×5 k-mesh, spin-polarised, light settings) on 4 vCPUs, summing to 80 s.", "r²SCAN single point, 2 runs (spin-polarised, light settings): 7 s (14 atoms, 5×5×5 k-mesh) and 16 s (28 atoms, 108 k-points) on 16 vCPUs (Intel Xeon).", "r²SCAN single point (28 atoms, 108 k-points, spin-polarised, light settings): 3 s on one H100 GPU.", "r²SCAN relaxation (14 atoms, 6×6×6 k-mesh, 4 steps): 22 s on 4 vCPUs (Intel Xeon Platinum 8259CL).", "r²SCAN single point with band energies (14 atoms, 6×6×6 k-mesh, bands at 45 k-points): 16 s on 4 vCPUs (Intel Xeon 6975P-C).", "The learned potential PET-MAD, first guess at the structure, which DFT may not use (14 atoms): 12 s on 4 vCPUs (AMD EPYC).", "r²SCAN single point, 8 runs (14 atoms): from 9 s (5×5×5 k-mesh, light settings) to 65 s (400 k-points) on 4 vCPUs (AMD EPYC), summing to 3.0 min.", "r²SCAN single point, 4 runs: from 11 s (14 atoms, 5×5×5 k-mesh, spin-polarised, light settings) to 3.0 min (56 atoms, 100 k-points) on 16 vCPUs (AMD EPYC), summing to 4.3 min.", "r²SCAN relaxation (14 atoms, 5×5×5 k-mesh, 4 steps): 18 s on 4 vCPUs (AMD EPYC).", "r²SCAN relaxation (56 atoms, 45 k-points, 6 steps): 4.1 min on 16 vCPUs (AMD EPYC).", "r²SCAN single point with band energies (14 atoms, 6×6×6 k-mesh, bands at 47 k-points): 11 s on 16 vCPUs (AMD EPYC).", "The learned potential PET-MAD, relaxations of the shaken end members, with the choice of their supercell, 2 runs: 32 s (56 atoms) and 51 s (112 atoms) on 4 vCPUs (AMD EPYC).", "HSE06 single point with band energies, 2 runs (14 atoms, 4×4×4 k-mesh, bands at 7 k-points): 28 to 51 s each on 16 vCPUs (AMD EPYC).", "icet and the learned potential PET-MAD, search for a special quasirandom structure, and its relaxation to start DFT from (56 atoms): 44 s on 4 vCPUs (AMD EPYC).", "Together these used 3.3 vCPU-hours and 3 s of an H100.", "Its runs, timed or not, include those on its pure end members."]}}